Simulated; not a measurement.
{"material": "Pd₂B on 3C-SiC(001)", "family": "contacts to silicon carbide", "design": {"semiconductor": "3C-SiC", "face": "(001)", "contact": "Pd2B"}, "name": "Pd₂B on 3C-SiC(001)", "semiconductor": "3C-SiC", "semiconductor_face": "(001)", "contact": "Pd2B", "contact_structure": "relaxed from COD 1511294", "contact_space_group": "Pnnm", "spin": "none, so any magnetic order is left out", "terminating_element": null, "segregated_element": null, "method": "Periodic cells of alternating semiconductor and contact, each with two interfaces and its own orientation of the contact, which takes the strain. The learned potential PET-MAD chose each cell's endings and arrangement. Our DFT code then relaxed all but the semiconductor's middle in r²SCAN (PAW, 480 eV). A barrier joins r²SCAN's Fermi level to the bulk's HSE06 band edges through the electrostatic potential in that middle, with spin–orbit coupling in the valence edge. It and the interface energy are means of the cell's two interfaces. The interface energy is against the bulk semiconductor and the strained contact, whose strain energy is the learned potential's, at the chemical potentials given, which are in the middle of any range that is left free, and against the pure element for any added atoms. That with no reservoir has each cell at the potentials that favour it least, of those that the two crystals allow. A relaxation has settled once its forces are under 0.12 eV/Å and the next step promises under 0.03 eV, or once they are under 0.35 eV/Å and two steps have gained under 0.03 eV.", "check_against_measurements": {"summary": "This method failed its comparison with measurements on such contacts. Against 8 published barriers of cleanly laid or reacted contacts on bare 6H-SiC, it was 0.39 eV off (root mean square), and 0.18 eV too high on average. Seven more, on oxygen-covered 3C-SiC, were 0.71 eV too low. Over all 15, the difference between two contacts was 0.51 eV off, which is worse than the 0.41 eV of predicting none, and had the right sign in only 12 of 23 pairs that differ by 0.2 eV or more. Most compounds, and interface energies, are unchecked. The calculated gaps are 0.11 to 0.14 eV under the measured ones in Hara's thesis (Kyoto University). So these values are this method's, and aren't known to be a real contact's.", "properties": {}}, "notes": ["every interface is clean and at 0 K; the search lets the outer 3 to 4 Å of each crystal mix, which for a reactive metal can take up most or all of the contact, as that may be only 11 Å thick", "the search is short and can miss the lowest arrangement, and the barriers have no image lowering or band bending", "the k-mesh is shifted to leave out the zone's centre, so states at a band's very edge aren't sampled; a negative barrier means that the Fermi level lies in the band, and its size is rough", "VASP supplied the band edges' small steps from the k-mesh to the true extrema, and the spin–orbit shift"], "electron_barrier_eV": 0.52, "hole_barrier_eV": 1.7, "hse06_band_gap_eV": 2.22, "interface_energy_J_per_m2": 1.09, "interface_energy_with_no_reservoir_J_per_m2": 1.69, "values_are": "means over the cells", "cells_without_a_result": 0, "barrier_standard_error_eV": 0.16, "barrier_standard_error_is": "from the 0.27 eV by which such a contact's cells usually scatter", "chemical_potentials_against_the_elements_eV": {"Si": -0.36, "C": -0.36, "Pd": -0.21, "B": -0.43}, "cells": [{"contact_face": "(011)", "contact_strains_percent": [2.2, -2.0], "area_angstrom2": 56.9, "formula": "C54B16Pd40Si60", "electron_barrier_eV": 0.44, "hole_barrier_eV": 1.78, "interface_energy_J_per_m2": 1.02, "rough_electron_barriers_at_the_semiconductors_upper_and_lower_faces_from_the_field_in_its_middle_eV": [0.17, 0.72], "k_mesh": [4, 4, 1], "largest_force_eV_per_angstrom": 0.053, "relaxation_settled": true, "thickest_mixed_layer_angstrom": 0.0, "contact_atoms": 56, "contact_atoms_over_3.6_angstrom_from_the_semiconductors": 38, "structure_from_the_learned_potential": {"lattice_angstrom": [[6.157, 0.0, 0.0], [0.0, 9.236, 0.0], [-0.438, -3.895, 34.243]], "species": ["Pd", "Pd", "Pd", "Pd", "B", "B", "B", "B", "Pd", "Pd", "Pd", "Pd", "Pd", "Pd", "Pd", "Pd", "Si", "Si", "Si", "Si", "Si", "Si", "C", "C", "C", "C", "C", "C", "Si", "Si", "Si", "Si", "Si", "Si", "C", "C", "C", "C", "C", "C", "Si", "Si", "Si", "Si", "Si", "Si", "C", "C", "C", "C", "C", "C", "Si", "Si", "Si", "Si", "Si", "Si", "C", "C", "C", "C", "C", "C", "Si", "Si", "Si", "Si", "Si", "Si", "C", "C", "C", "C", "C", "C", "Si", "Si", "Si", "Si", "Si", "Si", "C", "C", "C", "C", "C", "C", "Si", "Si", "Si", "Si", "Si", "Si", "C", "C", "C", "C", "C", "C", "Si", "Si", "Si", "Si", "Si", "Si", "C", "C", "C", "C", "C", "C", "Si", "Si", "Si", "Si", "Si", "Si", "C", "C", "C", "C", "C", "C", "Si", "Si", "Si", "Si", "Si", "Si", "Pd", "Pd", "Pd", "Pd", "Pd", "Pd", "Pd", "Pd", "B", "B", "B", "B", "Pd", "Pd", "Pd", "Pd", "Pd", "Pd", "Pd", "Pd", "B", "B", "B", "B", "Pd", "Pd", "Pd", "Pd", "Pd", "Pd", "Pd", "Pd", "B", "B", "B", "B", "Pd", "Pd", "Pd", "Pd"], "cartesian_positions_angstrom": [[4.622, 2.34, -14.632], [1.545, 6.979, -14.623], [1.572, 2.376, -14.619], [4.648, 6.938, -14.61], [6.14, 3.58, -13.736], [3.062, 5.735, -13.734], [6.151, 8.215, -13.722], [3.08, 1.145, -13.704], [1.566, 0.038, -12.778], [4.604, 0.021, -12.77], [1.554, 4.63, -12.698], [4.587, 4.624, -12.698], [6.155, 2.226, -12.139], [3.074, 7.035, -12.083], [0.004, 6.974, -12.04], [3.081, 2.332, -11.986], [1.46, 1.571, -10.385], [4.697, 1.571, -10.383], [4.573, 7.668, -10.378], [1.58, 7.667, -10.374], [4.954, 4.629, -10.324], [1.202, 4.63, -10.323], [1.535, 0.005, -9.312], [4.619, 0.005, -9.311], [1.539, 3.088, -9.247], [4.619, 3.087, -9.247], [4.618, 6.158, -9.237], [1.54, 6.157, -9.235], [3.077, 0.008, -8.202], [6.156, 9.237, -8.193], [3.079, 3.096, -8.181], [3.079, 6.145, -8.169], [0.0, 3.078, -8.149], [-0.0, 6.169, -8.146], [3.078, 7.706, -7.099], [3.078, 1.541, -7.1], [-0.001, 1.529, -7.085], [-0.001, 7.715, -7.081], [3.078, 4.617, -7.07], [-0.0, 4.622, -7.067], [1.542, 1.536, -5.995], [4.615, 1.536, -5.995], [1.542, 7.705, -5.994], [4.614, 7.705, -5.993], [1.54, 4.619, -5.983], [4.616, 4.619, -5.983], [1.54, 3.075, -4.901], [1.54, 6.163, -4.902], [1.541, 0.002, -4.9], [4.617, 3.076, -4.901], [4.616, 6.163, -4.902], [4.615, 0.002, -4.9], [3.079, 0.0, -3.81], [3.079, 3.079, -3.81], [3.079, 6.157, -3.81], [6.157, 0.0, -3.81], [6.157, 3.079, -3.81], [6.157, 6.157, -3.81], [3.079, 1.539, -2.721], [3.079, 4.618, -2.721], [3.079, 7.696, -2.721], [6.157, 1.539, -2.721], [6.157, 4.618, -2.721], [6.157, 7.696, -2.721], [4.618, 7.696, -1.633], [4.618, 1.539, -1.633], [4.618, 4.618, -1.633], [1.539, 7.696, -1.633], [1.539, 1.539, -1.633], [1.539, 4.618, -1.633], [4.618, 0.0, -0.544], [4.618, 3.079, -0.544], [4.618, 6.157, -0.544], [1.539, 0.0, -0.544], [1.539, 3.079, -0.544], [1.539, 6.157, -0.544], [0.0, 6.157, 0.544], [0.0, 0.0, 0.544], [0.0, 3.079, 0.544], [3.079, 6.157, 0.544], [3.079, 0.0, 0.544], [3.079, 3.079, 0.544], [0.0, 7.696, 1.633], [0.0, 1.539, 1.633], [0.0, 4.618, 1.633], [3.079, 7.696, 1.633], [3.079, 1.539, 1.633], [3.079, 4.618, 1.633], [1.539, 4.618, 2.721], [1.539, 7.696, 2.721], [1.539, 1.539, 2.721], [4.618, 4.618, 2.721], [4.618, 7.696, 2.721], [4.618, 1.539, 2.721], [1.539, 6.157, 3.81], [1.539, 0.0, 3.81], [1.539, 3.079, 3.81], [4.618, 6.157, 3.81], [4.618, 0.0, 3.81], [4.618, 3.079, 3.81], [3.079, 3.076, 4.9], [3.079, 6.146, 4.892], [3.079, 0.007, 4.892], [6.157, 3.076, 4.9], [6.158, 6.147, 4.892], [6.157, 0.006, 4.892], [0.001, 7.695, 5.964], [3.08, 7.695, 5.963], [0.003, 1.544, 6.007], [6.154, 4.609, 6.007], [3.081, 4.608, 6.008], [3.075, 1.545, 6.008], [1.541, 7.711, 7.03], [4.619, 7.674, 7.03], [1.539, 4.626, 7.088], [4.618, 1.523, 7.088], [1.539, 1.554, 7.105], [4.618, 4.594, 7.104], [1.54, 6.182, 8.115], [4.62, 9.203, 8.116], [4.618, 6.136, 8.179], [1.541, 0.012, 8.182], [4.614, 3.038, 8.229], [1.536, 3.111, 8.229], [3.119, 8.897, 9.211], [0.038, 6.482, 9.211], [6.125, 8.897, 9.212], [3.045, 6.481, 9.212], [6.152, 3.071, 9.361], [3.073, 3.069, 9.362], [4.627, 5.129, 10.562], [1.547, 1.014, 10.56], [4.624, 0.846, 10.823], [1.55, 5.296, 10.822], [3.094, 7.681, 11.465], [6.172, 7.698, 11.465], [6.163, 3.072, 11.669], [3.082, 3.072, 11.67], [1.561, 6.565, 12.452], [4.639, 8.816, 12.454], [4.632, 4.298, 12.498], [1.553, 1.844, 12.499], [0.02, 5.424, 13.399], [3.099, 0.723, 13.403], [0.007, 0.736, 13.416], [3.084, 5.409, 13.414], [1.405, 3.044, 14.25], [1.41, 7.679, 14.222], [4.485, 3.101, 14.252], [4.489, 7.703, 14.223], [2.938, 4.234, 15.161], [2.956, 8.829, 15.169], [6.035, 6.556, 15.168], [6.019, 1.913, 15.164], [4.494, 5.406, 16.077], [4.493, 0.774, 16.095], [1.412, 5.372, 16.092], [1.416, 0.742, 16.084], [5.878, 3.064, 16.922], [5.874, 7.685, 16.932], [2.8, 3.085, 16.924], [2.798, 7.697, 16.93], [1.269, 4.219, 17.851], [1.269, 8.84, 17.85], [4.338, 6.534, 17.846], [4.35, 1.934, 17.852], [2.823, 5.378, 18.764], [2.829, 0.766, 18.762], [5.902, 5.386, 18.748], [5.908, 0.767, 18.77]]}, "structure_relaxed_in_r2scan": {"lattice_angstrom": [[6.157, 0.0, 0.0], [0.0, 9.236, 0.0], [-0.331, -3.948, 34.295]], "species": ["Pd", "Pd", "Pd", "Pd", "B", "B", "B", "B", "Pd", "Pd", "Pd", "Pd", "Pd", "Pd", "Pd", "Pd", "Si", "Si", "Si", "Si", "Si", "Si", "C", "C", "C", "C", "C", "C", "Si", "Si", "Si", "Si", "Si", "Si", "C", "C", "C", "C", "C", "C", "Si", "Si", "Si", "Si", "Si", "Si", "C", "C", "C", "C", "C", "C", "Si", "Si", "Si", "Si", "Si", "Si", "C", "C", "C", "C", "C", "C", "Si", "Si", "Si", "Si", "Si", "Si", "C", "C", "C", "C", "C", "C", "Si", "Si", "Si", "Si", "Si", "Si", "C", "C", "C", "C", "C", "C", "Si", "Si", "Si", "Si", "Si", "Si", "C", "C", "C", "C", "C", "C", "Si", "Si", "Si", "Si", "Si", "Si", "C", "C", "C", "C", "C", "C", "Si", "Si", "Si", "Si", "Si", "Si", "C", "C", "C", "C", "C", "C", "Si", "Si", "Si", "Si", "Si", "Si", "Pd", "Pd", "Pd", "Pd", "Pd", "Pd", "Pd", "Pd", "B", "B", "B", "B", "Pd", "Pd", "Pd", "Pd", "Pd", "Pd", "Pd", "Pd", "B", "B", "B", "B", "Pd", "Pd", "Pd", "Pd", "Pd", "Pd", "Pd", "Pd", "B", "B", "B", "B", "Pd", "Pd", "Pd", "Pd"], "cartesian_positions_angstrom": [[4.613, 2.389, -14.624], [1.531, 7.042, -14.631], [1.57, 2.443, -14.614], [4.652, 6.983, -14.611], [6.152, 3.601, -13.719], [3.064, 5.817, -13.734], [6.155, 8.271, -13.707], [3.082, 1.204, -13.669], [1.534, 0.119, -12.756], [4.616, 0.092, -12.749], [1.564, 4.683, -12.711], [4.562, 4.67, -12.718], [6.151, 2.332, -12.068], [3.069, 7.091, -12.088], [-0.005, 7.031, -12.031], [3.076, 2.365, -11.944], [1.444, 1.544, -10.372], [4.706, 1.545, -10.371], [4.54, 7.672, -10.361], [1.606, 7.668, -10.359], [4.958, 4.605, -10.324], [1.208, 4.606, -10.316], [1.534, -0.009, -9.295], [4.623, -0.008, -9.296], [1.545, 3.066, -9.238], [4.618, 3.068, -9.238], [4.624, 6.147, -9.247], [1.538, 6.147, -9.24], [3.079, 0.001, -8.195], [6.157, 9.223, -8.188], [3.081, 3.085, -8.177], [3.081, 6.137, -8.179], [0.002, 3.062, -8.146], [0.002, 6.159, -8.154], [3.08, 7.695, -7.098], [3.08, 1.534, -7.092], [0.0, 1.518, -7.078], [0.001, 7.7, -7.077], [3.081, 4.613, -7.074], [0.001, 4.613, -7.071], [1.543, 1.531, -5.993], [4.615, 1.53, -5.993], [1.545, 7.697, -5.994], [4.614, 7.697, -5.994], [1.542, 4.614, -5.988], [4.617, 4.614, -5.987], [1.54, 3.073, -4.9], [1.54, 6.157, -4.9], [1.542, -0.003, -4.898], [4.617, 3.073, -4.9], [4.617, 6.157, -4.9], [4.616, -0.004, -4.898], [3.079, 0.0, -3.81], [3.079, 3.079, -3.81], [3.079, 6.157, -3.81], [6.157, 0.0, -3.81], [6.157, 3.079, -3.81], [6.157, 6.157, -3.81], [3.079, 1.539, -2.721], [3.079, 4.618, -2.721], [3.079, 7.696, -2.721], [6.157, 1.539, -2.721], [6.157, 4.618, -2.721], [6.157, 7.696, -2.721], [4.618, 7.696, -1.633], [4.618, 1.539, -1.633], [4.618, 4.618, -1.633], [1.539, 7.696, -1.633], [1.539, 1.539, -1.633], [1.539, 4.618, -1.633], [4.618, 0.0, -0.544], [4.618, 3.079, -0.544], [4.618, 6.157, -0.544], [1.539, 0.0, -0.544], [1.539, 3.079, -0.544], [1.539, 6.157, -0.544], [0.0, 6.157, 0.544], [0.0, 0.0, 0.544], [0.0, 3.079, 0.544], [3.079, 6.157, 0.544], [3.079, 0.0, 0.544], [3.079, 3.079, 0.544], [0.0, 7.696, 1.633], [0.0, 1.539, 1.633], [0.0, 4.618, 1.633], [3.079, 7.696, 1.633], [3.079, 1.539, 1.633], [3.079, 4.618, 1.633], [1.539, 4.618, 2.721], [1.539, 7.696, 2.721], [1.539, 1.539, 2.721], [4.618, 4.618, 2.721], [4.618, 7.696, 2.721], [4.618, 1.539, 2.721], [1.539, 6.157, 3.81], [1.539, 0.0, 3.81], [1.539, 3.079, 3.81], [4.618, 6.157, 3.81], [4.618, 0.0, 3.81], [4.618, 3.079, 3.81], [3.079, 3.078, 4.904], [3.079, 6.145, 4.895], [3.08, 0.011, 4.895], [6.158, 3.078, 4.904], [6.158, 6.144, 4.895], [6.157, 0.011, 4.895], [-0.001, 7.694, 5.959], [3.079, 7.696, 5.958], [0.006, 1.547, 6.004], [6.157, 4.609, 6.006], [3.085, 4.608, 6.005], [3.079, 1.547, 6.005], [1.539, 7.711, 7.023], [4.617, 7.68, 7.025], [1.544, 4.626, 7.093], [4.623, 1.528, 7.093], [1.542, 1.558, 7.108], [4.621, 4.596, 7.11], [1.54, 6.193, 8.104], [4.618, 9.198, 8.104], [4.614, 6.152, 8.161], [1.537, -0.0, 8.155], [4.632, 3.041, 8.241], [1.553, 3.113, 8.241], [3.107, 8.954, 9.229], [0.03, 6.45, 9.227], [6.119, 8.941, 9.231], [3.038, 6.45, 9.231], [6.175, 3.074, 9.388], [3.096, 3.068, 9.388], [4.588, 5.094, 10.596], [1.506, 1.066, 10.604], [4.56, 0.854, 10.871], [1.482, 5.307, 10.868], [3.044, 7.666, 11.427], [6.122, 7.729, 11.434], [6.107, 3.081, 11.716], [3.027, 3.086, 11.716], [1.496, 6.618, 12.479], [4.574, 8.778, 12.48], [4.566, 4.306, 12.534], [1.484, 1.859, 12.537], [-0.05, 5.472, 13.402], [3.026, 0.688, 13.4], [-0.06, 0.742, 13.44], [3.017, 5.418, 13.436], [1.393, 3.048, 14.284], [1.396, 7.687, 14.272], [4.472, 3.114, 14.285], [4.477, 7.71, 14.272], [2.921, 4.25, 15.198], [2.945, 8.854, 15.208], [6.021, 6.546, 15.208], [6.005, 1.91, 15.201], [4.479, 5.416, 16.117], [4.48, 0.789, 16.13], [1.396, 5.369, 16.123], [1.408, 0.749, 16.124], [5.93, 3.052, 16.971], [5.914, 7.682, 16.982], [2.859, 3.119, 16.982], [2.831, 7.704, 16.962], [1.31, 4.238, 17.893], [1.309, 8.84, 17.895], [4.368, 6.542, 17.895], [4.398, 1.927, 17.898], [2.857, 5.399, 18.827], [2.868, 0.774, 18.802], [5.934, 5.378, 18.795], [5.959, 0.769, 18.836]]}}, {"contact_face": "(010)", "contact_strains_percent": [-2.0, -2.2], "area_angstrom2": 56.9, "formula": "C54B20Pd48Si60", "electron_barrier_eV": 0.41, "hole_barrier_eV": 1.81, "interface_energy_J_per_m2": 1.03, "rough_electron_barriers_at_the_semiconductors_upper_and_lower_faces_from_the_field_in_its_middle_eV": [0.13, 0.69], "k_mesh": [4, 4, 1], "largest_force_eV_per_angstrom": 0.091, "relaxation_settled": true, "thickest_mixed_layer_angstrom": 0.0, "contact_atoms": 68, "contact_atoms_over_3.6_angstrom_from_the_semiconductors": 50, "structure_from_the_learned_potential": {"lattice_angstrom": [[6.157, 0.0, 0.0], [0.0, 9.236, 0.0], [1.549, 3.918, 36.73]], "species": ["Pd", "Pd", "Pd", "Pd", "B", "B", "B", "B", "Pd", "Pd", "Pd", "Pd", "Pd", "Pd", "Pd", "Pd", "Si", "Si", "Si", "Si", "Si", "Si", "C", "C", "C", "C", "C", "C", "Si", "Si", "Si", "Si", "Si", "Si", "C", "C", "C", "C", "C", "C", "Si", "Si", "Si", "Si", "Si", "Si", "C", "C", "C", "C", "C", "C", "Si", "Si", "Si", "Si", "Si", "Si", "C", "C", "C", "C", "C", "C", "Si", "Si", "Si", "Si", "Si", "Si", "C", "C", "C", "C", "C", "C", "Si", "Si", "Si", "Si", "Si", "Si", "C", "C", "C", "C", "C", "C", "Si", "Si", "Si", "Si", "Si", "Si", "C", "C", "C", "C", "C", "C", "Si", "Si", "Si", "Si", "Si", "Si", "C", "C", "C", "C", "C", "C", "Si", "Si", "Si", "Si", "Si", "Si", "C", "C", "C", "C", "C", "C", "Si", "Si", "Si", "Si", "Si", "Si", "Pd", "Pd", "Pd", "Pd", "Pd", "Pd", "Pd", "Pd", "B", "B", "B", "B", "Pd", "Pd", "Pd", "Pd", "Pd", "Pd", "Pd", "Pd", "B", "B", "B", "B", "Pd", "Pd", "Pd", "Pd", "Pd", "Pd", "Pd", "Pd", "B", "B", "B", "B", "Pd", "Pd", "Pd", "Pd", "Pd", "Pd", "Pd", "Pd", "B", "B", "B", "B", "Pd", "Pd", "Pd", "Pd"], "cartesian_positions_angstrom": [[4.624, 3.675, -14.552], [1.542, 3.676, -14.552], [1.548, 8.339, -14.544], [4.617, 8.339, -14.544], [3.08, 7.095, -13.775], [0.002, 7.135, -13.763], [3.081, 2.49, -13.736], [0.003, 2.496, -13.723], [1.529, 6.055, -12.893], [4.634, 6.055, -12.893], [4.625, 1.463, -12.706], [1.539, 1.464, -12.707], [3.081, 3.892, -12.075], [3.081, 8.35, -12.056], [0.002, 3.867, -12.032], [0.003, 8.382, -12.034], [1.549, 4.587, -10.394], [4.61, 4.586, -10.394], [4.614, 7.745, -10.367], [1.548, 7.745, -10.368], [1.873, 1.536, -10.319], [4.277, 1.536, -10.32], [1.541, 6.163, -9.323], [4.616, 6.163, -9.323], [4.617, 3.076, -9.246], [1.538, 3.077, -9.245], [1.54, 0.009, -9.226], [4.616, 0.01, -9.226], [6.157, 6.16, -8.208], [3.078, 6.161, -8.202], [-0.001, 3.066, -8.178], [-0.0, 0.02, -8.164], [3.078, 3.088, -8.15], [3.078, 9.234, -8.136], [6.156, 4.626, -7.104], [-0.0, 7.692, -7.1], [3.078, 4.637, -7.087], [3.078, 7.681, -7.082], [6.156, 1.546, -7.066], [3.078, 1.546, -7.062], [1.535, 4.626, -5.997], [4.621, 4.626, -5.997], [4.622, 7.69, -5.994], [1.535, 7.69, -5.994], [1.537, 1.544, -5.981], [4.619, 1.543, -5.981], [1.538, 3.086, -4.901], [1.537, 6.158, -4.9], [1.538, -0.003, -4.902], [4.618, 3.086, -4.9], [4.62, 6.158, -4.9], [4.618, -0.003, -4.902], [3.079, 0.0, -3.81], [3.079, 3.079, -3.81], [3.079, 6.157, -3.81], [6.157, 0.0, -3.81], [6.157, 3.079, -3.81], [6.157, 6.157, -3.81], [3.079, 1.539, -2.721], [3.079, 4.618, -2.721], [3.079, 7.696, -2.721], [6.157, 1.539, -2.721], [6.157, 4.618, -2.721], [6.157, 7.696, -2.721], [4.618, 7.696, -1.633], [4.618, 1.539, -1.633], [4.618, 4.618, -1.633], [1.539, 7.696, -1.633], [1.539, 1.539, -1.633], [1.539, 4.618, -1.633], [4.618, 0.0, -0.544], [4.618, 3.079, -0.544], [4.618, 6.157, -0.544], [1.539, 0.0, -0.544], [1.539, 3.079, -0.544], [1.539, 6.157, -0.544], [0.0, 6.157, 0.544], [0.0, 0.0, 0.544], [0.0, 3.079, 0.544], [3.079, 6.157, 0.544], [3.079, 0.0, 0.544], [3.079, 3.079, 0.544], [0.0, 7.696, 1.633], [0.0, 1.539, 1.633], [0.0, 4.618, 1.633], [3.079, 7.696, 1.633], [3.079, 1.539, 1.633], [3.079, 4.618, 1.633], [1.539, 4.618, 2.721], [1.539, 7.696, 2.721], [1.539, 1.539, 2.721], [4.618, 4.618, 2.721], [4.618, 7.696, 2.721], [4.618, 1.539, 2.721], [1.539, 6.157, 3.81], [1.539, 0.0, 3.81], [1.539, 3.079, 3.81], [4.618, 6.157, 3.81], [4.618, 0.0, 3.81], [4.618, 3.079, 3.81], [3.079, 3.074, 4.9], [3.079, 6.147, 4.891], [3.079, 0.011, 4.893], [6.157, 3.074, 4.9], [6.157, 6.147, 4.892], [6.158, 0.01, 4.893], [6.158, 7.701, 5.959], [3.079, 7.701, 5.959], [3.078, 4.603, 6.0], [6.157, 4.603, 6.0], [3.078, 1.545, 6.019], [-0.001, 1.545, 6.02], [4.619, 7.69, 7.023], [1.54, 7.69, 7.023], [1.539, 4.604, 7.086], [4.618, 4.604, 7.085], [4.617, 1.542, 7.116], [1.539, 1.542, 7.116], [4.618, 6.158, 8.113], [1.54, 6.159, 8.113], [1.541, 9.219, 8.167], [4.62, 9.218, 8.166], [4.615, 3.083, 8.245], [1.536, 3.082, 8.245], [6.159, 6.409, 9.193], [3.08, 6.409, 9.193], [0.004, 8.831, 9.205], [3.083, 8.831, 9.205], [3.075, 3.133, 9.392], [6.153, 3.133, 9.392], [4.629, 0.908, 10.595], [1.55, 0.907, 10.596], [1.557, 5.149, 10.731], [4.636, 5.149, 10.731], [0.013, 7.58, 11.445], [3.092, 7.58, 11.445], [3.092, 2.982, 11.731], [0.013, 2.982, 11.731], [1.551, 6.484, 12.414], [4.63, 6.484, 12.414], [4.63, 1.777, 12.519], [1.552, 1.777, 12.519], [3.091, 0.585, 13.253], [0.013, 0.585, 13.253], [0.014, 5.337, 13.267], [3.092, 5.337, 13.267], [4.633, 2.968, 14.287], [4.631, 7.587, 14.233], [1.554, 2.967, 14.287], [1.553, 7.587, 14.233], [0.014, 4.155, 15.071], [0.014, 8.729, 15.092], [3.093, 4.155, 15.071], [3.092, 8.729, 15.092], [4.633, 5.305, 15.896], [4.633, 0.65, 15.913], [1.555, 5.305, 15.896], [1.554, 0.65, 15.913], [0.015, 2.979, 16.887], [0.015, 7.6, 16.919], [3.094, 2.979, 16.887], [3.094, 7.6, 16.919], [4.631, 1.83, 17.721], [4.632, 6.436, 17.729], [1.553, 1.833, 17.721], [1.553, 6.437, 17.728], [0.015, 5.274, 18.542], [0.016, 0.673, 18.546], [3.093, 5.274, 18.542], [3.092, 0.673, 18.546], [4.633, 2.984, 19.545], [4.634, 7.575, 19.556], [1.554, 2.982, 19.548], [1.555, 7.571, 19.559], [0.015, 4.141, 20.367], [0.018, 8.74, 20.359], [3.092, 4.14, 20.367], [3.091, 8.74, 20.359], [4.633, 5.294, 21.209], [4.634, 0.674, 21.149], [1.554, 5.291, 21.216], [1.555, 0.676, 21.16]]}, "structure_relaxed_in_r2scan": {"lattice_angstrom": [[6.157, 0.0, 0.0], [0.0, 9.236, 0.0], [1.552, 3.885, 36.741]], "species": ["Pd", "Pd", "Pd", "Pd", "B", "B", "B", "B", "Pd", "Pd", "Pd", "Pd", "Pd", "Pd", "Pd", "Pd", "Si", "Si", "Si", "Si", "Si", "Si", "C", "C", "C", "C", "C", "C", "Si", "Si", "Si", "Si", "Si", "Si", "C", "C", "C", "C", "C", "C", "Si", "Si", "Si", "Si", "Si", "Si", "C", "C", "C", "C", "C", "C", "Si", "Si", "Si", "Si", "Si", "Si", "C", "C", "C", "C", "C", "C", "Si", "Si", "Si", "Si", "Si", "Si", "C", "C", "C", "C", "C", "C", "Si", "Si", "Si", "Si", "Si", "Si", "C", "C", "C", "C", "C", "C", "Si", "Si", "Si", "Si", "Si", "Si", "C", "C", "C", "C", "C", "C", "Si", "Si", "Si", "Si", "Si", "Si", "C", "C", "C", "C", "C", "C", "Si", "Si", "Si", "Si", "Si", "Si", "C", "C", "C", "C", "C", "C", "Si", "Si", "Si", "Si", "Si", "Si", "Pd", "Pd", "Pd", "Pd", "Pd", "Pd", "Pd", "Pd", "B", "B", "B", "B", "Pd", "Pd", "Pd", "Pd", "Pd", "Pd", "Pd", "Pd", "B", "B", "B", "B", "Pd", "Pd", "Pd", "Pd", "Pd", "Pd", "Pd", "Pd", "B", "B", "B", "B", "Pd", "Pd", "Pd", "Pd", "Pd", "Pd", "Pd", "Pd", "B", "B", "B", "B", "Pd", "Pd", "Pd", "Pd"], "cartesian_positions_angstrom": [[4.618, 3.666, -14.564], [1.541, 3.666, -14.564], [1.542, 8.323, -14.558], [4.617, 8.323, -14.558], [3.08, 7.127, -13.723], [0.001, 7.152, -13.705], [3.08, 2.508, -13.725], [0.001, 2.515, -13.707], [1.534, 6.069, -12.835], [4.625, 6.069, -12.835], [4.63, 1.479, -12.706], [1.529, 1.479, -12.706], [3.079, 3.904, -12.055], [3.079, 8.372, -12.041], [0.001, 3.882, -12.024], [0.001, 8.396, -12.026], [1.545, 4.6, -10.391], [4.613, 4.6, -10.391], [4.616, 7.719, -10.356], [1.542, 7.719, -10.356], [1.873, 1.531, -10.312], [4.284, 1.531, -10.312], [1.543, 6.154, -9.302], [4.615, 6.154, -9.302], [4.616, 3.082, -9.246], [1.541, 3.082, -9.246], [1.538, -0.003, -9.232], [4.62, -0.003, -9.232], [6.158, 6.155, -8.197], [3.079, 6.155, -8.192], [0.0, 3.066, -8.185], [0.0, 0.012, -8.17], [3.079, 3.089, -8.155], [3.079, 9.224, -8.145], [6.157, 4.619, -7.096], [0.0, 7.691, -7.092], [3.079, 4.63, -7.078], [3.079, 7.68, -7.077], [6.157, 1.542, -7.073], [3.079, 1.54, -7.071], [1.536, 4.622, -5.995], [4.622, 4.622, -5.994], [4.622, 7.69, -5.993], [1.536, 7.69, -5.993], [1.538, 1.54, -5.987], [4.62, 1.54, -5.987], [1.539, 3.081, -4.899], [1.537, 6.156, -4.897], [1.539, -0.003, -4.9], [4.618, 3.081, -4.9], [4.62, 6.156, -4.897], [4.618, -0.003, -4.9], [3.079, 0.0, -3.81], [3.079, 3.079, -3.81], [3.079, 6.157, -3.81], [6.157, 0.0, -3.81], [6.157, 3.079, -3.81], [6.157, 6.157, -3.81], [3.079, 1.539, -2.721], [3.079, 4.618, -2.721], [3.079, 7.696, -2.721], [6.157, 1.539, -2.721], [6.157, 4.618, -2.721], [6.157, 7.696, -2.721], [4.618, 7.696, -1.633], [4.618, 1.539, -1.633], [4.618, 4.618, -1.633], [1.539, 7.696, -1.633], [1.539, 1.539, -1.633], [1.539, 4.618, -1.633], [4.618, 0.0, -0.544], [4.618, 3.079, -0.544], [4.618, 6.157, -0.544], [1.539, 0.0, -0.544], [1.539, 3.079, -0.544], [1.539, 6.157, -0.544], [0.0, 6.157, 0.544], [0.0, 0.0, 0.544], [0.0, 3.079, 0.544], [3.079, 6.157, 0.544], [3.079, 0.0, 0.544], [3.079, 3.079, 0.544], [0.0, 7.696, 1.633], [0.0, 1.539, 1.633], [0.0, 4.618, 1.633], [3.079, 7.696, 1.633], [3.079, 1.539, 1.633], [3.079, 4.618, 1.633], [1.539, 4.618, 2.721], [1.539, 7.696, 2.721], [1.539, 1.539, 2.721], [4.618, 4.618, 2.721], [4.618, 7.696, 2.721], [4.618, 1.539, 2.721], [1.539, 6.157, 3.81], [1.539, 0.0, 3.81], [1.539, 3.079, 3.81], [4.618, 6.157, 3.81], [4.618, 0.0, 3.81], [4.618, 3.079, 3.81], [3.078, 3.076, 4.903], [3.079, 6.15, 4.894], [3.078, 0.018, 4.898], [6.157, 3.076, 4.903], [6.157, 6.15, 4.894], [6.157, 0.018, 4.898], [6.158, 7.709, 5.962], [3.08, 7.709, 5.962], [3.078, 4.609, 5.99], [6.157, 4.609, 5.99], [3.078, 1.55, 6.023], [-0.0, 1.55, 6.023], [4.619, 7.694, 7.025], [1.54, 7.694, 7.024], [1.539, 4.611, 7.08], [4.618, 4.612, 7.079], [4.618, 1.554, 7.127], [1.539, 1.554, 7.127], [4.619, 6.17, 8.093], [1.54, 6.171, 8.092], [1.542, 9.219, 8.17], [4.62, 9.219, 8.17], [4.615, 3.104, 8.247], [1.537, 3.104, 8.252], [6.159, 6.333, 9.208], [3.08, 6.333, 9.208], [0.004, 8.829, 9.228], [3.082, 8.829, 9.228], [3.078, 3.205, 9.4], [6.152, 3.205, 9.4], [4.628, 0.858, 10.615], [1.549, 0.852, 10.62], [1.555, 5.095, 10.787], [4.634, 5.091, 10.784], [0.012, 7.552, 11.393], [3.091, 7.552, 11.393], [3.091, 2.922, 11.723], [0.013, 2.922, 11.723], [1.553, 6.489, 12.45], [4.632, 6.492, 12.45], [4.631, 1.732, 12.529], [1.552, 1.732, 12.533], [3.093, 0.545, 13.256], [0.012, 0.545, 13.256], [0.012, 5.319, 13.266], [3.094, 5.319, 13.266], [4.631, 2.968, 14.258], [4.632, 7.576, 14.252], [1.552, 2.971, 14.257], [1.553, 7.579, 14.248], [0.014, 4.128, 15.079], [0.014, 8.725, 15.111], [3.092, 4.128, 15.079], [3.092, 8.725, 15.111], [4.632, 5.278, 15.902], [4.632, 0.641, 15.934], [1.553, 5.283, 15.896], [1.553, 0.645, 15.93], [0.014, 2.953, 16.883], [0.014, 7.572, 16.909], [3.091, 2.953, 16.883], [3.092, 7.572, 16.909], [4.632, 1.81, 17.737], [4.632, 6.415, 17.734], [1.553, 1.807, 17.742], [1.553, 6.416, 17.733], [0.015, 5.264, 18.56], [0.013, 0.668, 18.579], [3.091, 5.264, 18.56], [3.093, 0.668, 18.579], [4.632, 2.974, 19.542], [4.632, 7.583, 19.539], [1.553, 2.972, 19.544], [1.553, 7.581, 19.539], [0.015, 4.125, 20.384], [0.017, 8.732, 20.378], [3.091, 4.125, 20.384], [3.09, 8.732, 20.378], [4.632, 5.254, 21.242], [4.632, 0.622, 21.231], [1.553, 5.259, 21.244], [1.553, 0.623, 21.237]]}}, {"contact_face": "(001)", "contact_strains_percent": [3.3, -5.2], "area_angstrom2": 47.4, "formula": "C50B15Pd37Si58", "electron_barrier_eV": 0.71, "hole_barrier_eV": 1.51, "interface_energy_J_per_m2": 1.22, "k_mesh": [4, 4, 1], "largest_force_eV_per_angstrom": 0.083, "relaxation_settled": true, "thickest_mixed_layer_angstrom": 1.4, "contact_atoms": 52, "contact_atoms_over_3.6_angstrom_from_the_semiconductors": 28, "structure_from_the_learned_potential": {"lattice_angstrom": [[3.079, 6.157, 0.0], [-6.157, 3.079, 0.0], [-2.357, -0.793, 38.935]], "species": ["B", "Pd", "Pd", "B", "Pd", "Pd", "Pd", "Pd", "B", "Pd", "B", "Si", "Si", "Pd", "Pd", "Pd", "Pd", "Pd", "Si", "Si", "Si", "Si", "Si", "C", "C", "C", "C", "C", "Si", "Si", "Si", "Si", "Si", "C", "C", "C", "C", "C", "Si", "Si", "Si", "Si", "Si", "C", "C", "C", "C", "C", "Si", "Si", "Si", "Si", "Si", "C", "C", "C", "C", "C", "Si", "Si", "Si", "Si", "Si", "C", "C", "C", "C", "C", "Si", "Si", "Si", "Si", "Si", "C", "C", "C", "C", "C", "Si", "Si", "Si", "Si", "Si", "C", "C", "C", "C", "C", "Si", "Si", "Si", "Si", "Si", "C", "C", "C", "C", "C", "Si", "Si", "Si", "Si", "Si", "C", "C", "C", "C", "C", "Si", "Si", "Si", "Si", "Si", "C", "C", "C", "C", "C", "Si", "Si", "Si", "Si", "Si", "Pd", "Pd", "Pd", "Pd", "Pd", "Si", "B", "B", "B", "Pd", "Pd", "Pd", "Pd", "Pd", "Pd", "B", "Pd", "B", "Pd", "Pd", "Pd", "B", "B", "Pd", "Pd", "B", "B", "Pd", "Pd", "Pd", "Pd", "Pd", "Pd", "B", "B", "Pd", "Pd"], "cartesian_positions_angstrom": [[1.977, 4.116, -16.517], [-2.806, 1.999, -15.978], [-1.205, 5.872, -15.78], [-4.193, 3.611, -15.578], [-0.152, 1.364, -15.262], [1.281, 5.087, -14.74], [-3.84, 5.584, -14.776], [-1.534, 3.521, -14.151], [-2.112, 1.218, -14.246], [-4.838, 2.381, -14.04], [0.489, 3.275, -14.009], [-1.661, 6.04, -13.471], [2.248, 6.237, -12.905], [0.06, 4.811, -12.239], [0.114, 2.04, -12.197], [-2.929, 1.486, -12.232], [-3.291, 7.228, -12.115], [-3.056, 4.415, -12.065], [-1.516, 7.694, -10.446], [-4.614, 4.642, -10.351], [-1.499, 1.569, -10.365], [-1.473, 4.619, -10.364], [1.456, 4.607, -10.293], [-4.639, 3.072, -9.298], [-1.536, 6.17, -9.286], [1.552, 6.175, -9.271], [-1.527, 3.089, -9.251], [1.529, 3.074, -9.215], [-3.087, 3.082, -8.192], [-0.002, 6.173, -8.182], [0.005, -0.002, -8.176], [-3.067, 6.162, -8.172], [-0.005, 3.076, -8.142], [-3.08, 4.618, -7.092], [-3.082, 1.549, -7.092], [-3.075, 7.699, -7.084], [-0.001, 4.631, -7.084], [-0.003, 1.531, -7.075], [-1.541, 4.621, -5.992], [-1.544, 1.54, -5.989], [-1.538, 7.7, -5.99], [1.54, 4.622, -5.99], [-4.616, 4.618, -5.989], [-4.617, 3.08, -4.9], [1.539, 3.081, -4.903], [1.538, 6.159, -4.9], [-1.54, 3.081, -4.903], [-1.541, 6.159, -4.902], [0.0, 6.157, -3.81], [-3.079, 3.079, -3.81], [-3.079, 6.157, -3.81], [0.0, 0.0, -3.81], [0.0, 3.079, -3.81], [-3.079, 1.539, -2.721], [-3.079, 4.618, -2.721], [-3.079, 7.696, -2.721], [0.0, 1.539, -2.721], [0.0, 4.618, -2.721], [1.539, 4.618, -1.633], [-1.539, 1.539, -1.633], [-1.539, 4.618, -1.633], [-1.539, 7.696, -1.633], [-4.618, 4.618, -1.633], [1.539, 6.157, -0.544], [-1.539, 3.079, -0.544], [-1.539, 6.157, -0.544], [-4.618, 3.079, -0.544], [1.539, 3.079, -0.544], [-3.079, 6.157, 0.544], [0.0, 0.0, 0.544], [0.0, 3.079, 0.544], [0.0, 6.157, 0.544], [-3.079, 3.079, 0.544], [-3.079, 7.696, 1.633], [0.0, 1.539, 1.633], [0.0, 4.618, 1.633], [-3.079, 1.539, 1.633], [-3.079, 4.618, 1.633], [-1.539, 4.618, 2.721], [-1.539, 7.696, 2.721], [-4.618, 4.618, 2.721], [1.539, 4.618, 2.721], [-1.539, 1.539, 2.721], [-1.539, 6.157, 3.81], [-4.618, 3.079, 3.81], [1.539, 3.079, 3.81], [1.539, 6.157, 3.81], [-1.539, 3.079, 3.81], [0.0, 3.078, 4.895], [0.0, 6.156, 4.897], [-3.078, 3.077, 4.898], [-3.078, 6.153, 4.897], [0.0, -0.003, 4.897], [0.0, 1.538, 5.987], [0.0, 4.616, 5.989], [-3.076, 7.691, 5.989], [-3.078, 1.539, 5.991], [-3.079, 4.615, 5.993], [1.54, 4.61, 7.073], [-1.536, 1.536, 7.074], [-1.536, 4.616, 7.078], [-4.621, 4.613, 7.077], [-1.539, 7.693, 7.08], [1.541, 6.15, 8.161], [-1.529, 3.076, 8.172], [-4.623, 3.076, 8.176], [1.534, 3.072, 8.176], [-1.538, 6.154, 8.18], [-3.071, 3.081, 9.242], [0.015, 6.146, 9.254], [3.065, 6.149, 9.26], [-3.086, 6.154, 9.26], [0.002, 3.071, 9.276], [-3.055, 1.537, 10.315], [-3.07, 4.612, 10.343], [-3.114, 7.696, 10.354], [-0.01, 1.518, 10.372], [0.008, 4.618, 10.372], [-1.533, 7.664, 11.351], [-4.609, 4.571, 11.425], [-1.537, 4.639, 11.456], [-1.552, 1.593, 11.478], [1.521, 4.588, 11.53], [-4.231, 2.968, 13.137], [-1.734, 6.294, 13.254], [-1.227, 3.128, 13.289], [-4.512, 5.895, 13.368], [1.013, 6.389, 13.354], [-3.242, 8.163, 13.695], [-2.784, 4.48, 13.961], [0.23, 2.962, 15.08], [-0.425, 6.999, 15.083], [0.244, 0.807, 15.283], [-1.092, 4.941, 15.435], [-3.009, 2.919, 15.498], [1.627, 4.53, 15.528], [-1.897, 7.451, 16.736], [0.784, 6.796, 16.882], [2.66, 5.787, 16.931], [-3.831, 5.298, 16.884], [-2.135, 4.11, 17.047], [-0.433, 2.818, 17.082], [1.687, 4.581, 18.497], [-3.047, 3.029, 18.564], [1.12, 2.548, 18.548], [-0.609, 7.16, 18.408], [-5.746, 3.622, 18.568], [-1.206, 5.147, 18.582], [2.552, 5.582, 20.137], [-2.178, 3.988, 20.191], [-1.839, 7.498, 20.077], [-0.324, 2.866, 20.114], [0.874, 6.884, 20.008], [-3.752, 5.398, 20.224], [1.604, 4.728, 21.82], [-2.512, 2.822, 21.951], [1.064, 2.59, 21.911], [-0.38, 7.146, 21.682], [-5.648, 3.622, 21.638], [-1.097, 5.172, 21.562]]}, "structure_relaxed_in_r2scan": {"lattice_angstrom": [[3.079, 6.157, 0.0], [-6.157, 3.079, 0.0], [-2.368, -0.771, 38.919]], "species": ["B", "Pd", "Pd", "B", "Pd", "Pd", "Pd", "Pd", "B", "Pd", "B", "Si", "Si", "Pd", "Pd", "Pd", "Pd", "Pd", "Si", "Si", "Si", "Si", "Si", "C", "C", "C", "C", "C", "Si", "Si", "Si", "Si", "Si", "C", "C", "C", "C", "C", "Si", "Si", "Si", "Si", "Si", "C", "C", "C", "C", "C", "Si", "Si", "Si", "Si", "Si", "C", "C", "C", "C", "C", "Si", "Si", "Si", "Si", "Si", "C", "C", "C", "C", "C", "Si", "Si", "Si", "Si", "Si", "C", "C", "C", "C", "C", "Si", "Si", "Si", "Si", "Si", "C", "C", "C", "C", "C", "Si", "Si", "Si", "Si", "Si", "C", "C", "C", "C", "C", "Si", "Si", "Si", "Si", "Si", "C", "C", "C", "C", "C", "Si", "Si", "Si", "Si", "Si", "C", "C", "C", "C", "C", "Si", "Si", "Si", "Si", "Si", "Pd", "Pd", "Pd", "Pd", "Pd", "Si", "B", "B", "B", "Pd", "Pd", "Pd", "Pd", "Pd", "Pd", "B", "Pd", "B", "Pd", "Pd", "Pd", "B", "B", "Pd", "Pd", "B", "B", "Pd", "Pd", "Pd", "Pd", "Pd", "Pd", "B", "B", "Pd", "Pd"], "cartesian_positions_angstrom": [[1.992, 4.148, -16.542], [-2.819, 1.974, -15.943], [-1.233, 5.882, -15.767], [-4.22, 3.596, -15.586], [-0.177, 1.367, -15.206], [1.238, 5.056, -14.762], [-3.849, 5.567, -14.805], [-1.588, 3.578, -14.191], [-2.196, 1.12, -14.214], [-4.795, 2.417, -13.975], [0.423, 3.227, -14.042], [-1.637, 6.051, -13.464], [2.251, 6.179, -12.931], [0.075, 4.767, -12.255], [0.108, 1.983, -12.212], [-2.89, 1.463, -12.227], [-3.271, 7.188, -12.101], [-3.048, 4.397, -12.079], [-1.481, 7.697, -10.426], [-4.61, 4.648, -10.351], [-1.504, 1.569, -10.338], [-1.48, 4.62, -10.36], [1.452, 4.609, -10.291], [-4.635, 3.078, -9.291], [-1.533, 6.173, -9.274], [1.556, 6.17, -9.256], [-1.522, 3.092, -9.239], [1.529, 3.078, -9.208], [-3.085, 3.086, -8.188], [0.0, 6.174, -8.174], [0.009, -0.002, -8.171], [-3.067, 6.166, -8.171], [0.0, 3.078, -8.136], [-3.077, 4.621, -7.085], [-3.08, 1.551, -7.083], [-3.072, 7.701, -7.075], [0.002, 4.631, -7.073], [-0.001, 1.532, -7.067], [-1.54, 4.622, -5.99], [-1.542, 1.541, -5.988], [-1.537, 7.701, -5.989], [1.543, 4.622, -5.989], [-4.615, 4.62, -5.989], [-4.616, 3.081, -4.898], [1.54, 3.081, -4.9], [1.538, 6.159, -4.897], [-1.539, 3.082, -4.899], [-1.54, 6.16, -4.899], [0.0, 6.157, -3.81], [-3.079, 3.079, -3.81], [-3.079, 6.157, -3.81], [0.0, 0.0, -3.81], [0.0, 3.079, -3.81], [-3.079, 1.539, -2.721], [-3.079, 4.618, -2.721], [-3.079, 7.696, -2.721], [0.0, 1.539, -2.721], [0.0, 4.618, -2.721], [1.539, 4.618, -1.633], [-1.539, 1.539, -1.633], [-1.539, 4.618, -1.633], [-1.539, 7.696, -1.633], [-4.618, 4.618, -1.633], [1.539, 6.157, -0.544], [-1.539, 3.079, -0.544], [-1.539, 6.157, -0.544], [-4.618, 3.079, -0.544], [1.539, 3.079, -0.544], [-3.079, 6.157, 0.544], [0.0, 0.0, 0.544], [0.0, 3.079, 0.544], [0.0, 6.157, 0.544], [-3.079, 3.079, 0.544], [-3.079, 7.696, 1.633], [0.0, 1.539, 1.633], [0.0, 4.618, 1.633], [-3.079, 1.539, 1.633], [-3.079, 4.618, 1.633], [-1.539, 4.618, 2.721], [-1.539, 7.696, 2.721], [-4.618, 4.618, 2.721], [1.539, 4.618, 2.721], [-1.539, 1.539, 2.721], [-1.539, 6.157, 3.81], [-4.618, 3.079, 3.81], [1.539, 3.079, 3.81], [1.539, 6.157, 3.81], [-1.539, 3.079, 3.81], [-0.001, 3.078, 4.898], [-0.0, 6.158, 4.9], [-3.079, 3.079, 4.901], [-3.078, 6.155, 4.901], [-0.0, -0.004, 4.9], [-0.002, 1.537, 5.984], [-0.001, 4.618, 5.986], [-3.079, 7.691, 5.991], [-3.08, 1.541, 5.989], [-3.08, 4.617, 5.993], [1.536, 4.612, 7.077], [-1.539, 1.538, 7.075], [-1.537, 4.62, 7.081], [-4.625, 4.614, 7.08], [-1.54, 7.695, 7.082], [1.542, 6.152, 8.154], [-1.533, 3.078, 8.164], [-4.628, 3.077, 8.169], [1.528, 3.072, 8.171], [-1.537, 6.159, 8.176], [-3.076, 3.085, 9.241], [0.019, 6.151, 9.254], [3.06, 6.151, 9.263], [-3.09, 6.156, 9.256], [-0.006, 3.072, 9.276], [-3.054, 1.542, 10.312], [-3.078, 4.616, 10.33], [-3.116, 7.697, 10.35], [-0.021, 1.52, 10.371], [0.008, 4.622, 10.363], [-1.534, 7.67, 11.352], [-4.616, 4.6, 11.422], [-1.543, 4.644, 11.447], [-1.558, 1.618, 11.486], [1.515, 4.547, 11.521], [-4.208, 2.98, 13.13], [-1.676, 6.296, 13.284], [-1.192, 3.166, 13.294], [-4.465, 5.89, 13.414], [1.059, 6.368, 13.343], [-3.198, 8.147, 13.691], [-2.76, 4.506, 13.969], [0.272, 2.975, 15.111], [-0.444, 6.979, 15.107], [0.178, 0.822, 15.246], [-1.081, 4.928, 15.459], [-2.974, 2.877, 15.468], [1.653, 4.549, 15.528], [-1.873, 7.539, 16.786], [0.761, 6.762, 16.9], [2.638, 5.82, 16.93], [-3.852, 5.242, 16.84], [-2.16, 4.071, 17.037], [-0.422, 2.836, 17.095], [1.706, 4.55, 18.489], [-3.033, 3.014, 18.57], [1.131, 2.534, 18.53], [-0.599, 7.157, 18.433], [-5.78, 3.645, 18.573], [-1.237, 5.164, 18.554], [2.541, 5.572, 20.128], [-2.132, 4.009, 20.181], [-1.853, 7.505, 20.083], [-0.309, 2.867, 20.117], [0.87, 6.874, 20.036], [-3.746, 5.367, 20.21], [1.592, 4.699, 21.819], [-2.519, 2.856, 21.954], [1.032, 2.559, 21.881], [-0.397, 7.192, 21.692], [-5.632, 3.586, 21.632], [-1.099, 5.22, 21.55]]}}], "notes_on_the_results": {"notes": ["the search could add or remove atoms at the chemical potentials given, as if from a reservoir, and the interface energy includes what that gained; had the two crystals been their only source, with pure elements left over, the same cells would give 1.69 J/m², or less if those elements reacted in turn"]}, "run_times": ["structure search with the learned potential PET-MAD, 3 runs (160 to 182 atoms): 794 to 937 s each on 16 vCPUs (AMD EPYC, Intel Xeon).", "r²SCAN relaxation in our DFT code, 3 runs (160 to 182 atoms): 96 to 168 s each on 16 vCPUs (AMD EPYC).", "r²SCAN single point in our DFT code (170 atoms): 682 s on 16 vCPUs (Intel Xeon).", "r²SCAN single point in our DFT code, 2 runs (160 to 182 atoms): 130 to 364 s each on 16 vCPUs (AMD EPYC, Intel Xeon)."]}